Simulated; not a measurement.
{"formula": "Hf2Ni", "space_group": "I4/mcm", "property": "electric field gradients and quadrupole couplings", "method": {"name": "r²SCAN", "program": "our DFT code", "known_error": "In our tests on 74 crystals, 83 quadrupole couplings of various elements lay typically 10% from the measured ones, and within 25% four times in five, though small ones can be far off."}, "notes": ["The gradients are for atoms at rest. Vzz is the tensor's principal value of largest size. A coupling is the size of eQVzz/h, for the isotope's tabulated quadrupole moment Q (Stone, IAEA, INDC(NDS)-0833, 2021).", "Spin–orbit coupling is left out, which can move the gradients at and beside Hf. In our tests it moved some heavy elements' by next to nothing, and Bi's in Bi₂Se₃ by over half.", "The gradient at Ni is less sure than the known error says. In our repeats of gradients over 0.3 × 10²¹ V/m² that passed our other checks, our DFT code's and VASP's sizes differed by over a quarter at 17 of 48 sites of Ni and 12 of 44 of Ir, against 4% of all others."], "caution": "Some of these results are doubtful; see the notes after them.", "structure": {"cell": {"a": 6.377, "c": 5.229}, "sites": [["Hf", "8h", 0.165, 0.665, 0], ["Ni", "4a", 0, 0, 0.25]], "relaxed_in": "r²SCAN", "starting_structure": "a measured one from the Crystallography Open Database"}, "values": {"sites": {"Hf": {"Vzz_1e21_V_per_m2": -16.2, "asymmetry": 0.75, "Vzz_axis": "at right angles to c", "isotope": "177Hf", "quadrupole_coupling_size_MHz": 1322, "highest_NQR_line_MHz": 266}, "Ni": {"Vzz_1e21_V_per_m2": 1.16, "asymmetry": 0.0, "isotope": "61Ni", "quadrupole_coupling_size_MHz": 4.54, "highest_NQR_line_MHz": 2.27}}}, "ground_state": {"method": "r²SCAN", "program": "our DFT code", "energy_above_hull_meV_per_atom": 13, "magnetic_order": "none"}, "notes_on_the_results": {"notes": ["At Ni, a coarser mesh of k-points may change the gradient by up to a quarter, or by 0.04 × 10²¹ V/m² where it is small.", "The remaining notes are on the crystal's structure and ground state.", "Learned potentials relaxed some other structures of this formula and put them higher, and DFT didn't calculate them, so one may still be lower."]}, "run_times": {"this_property": ["Our DFT code, r²SCAN single point with electric field gradients (6 atoms, 16×16×16 k-mesh): 16 s on 16 vCPUs (AMD EPYC).", "Our DFT code, r²SCAN single point with electric field gradients (6 atoms, 12×12×12 k-mesh): 17 s on 4 vCPUs (AMD EPYC).", "Together these used 5.4 vCPU-minutes."]}}